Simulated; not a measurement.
{"material": "amorphous B₀.₉Pr₀.₁O₁.₅ on GaN", "family": "amorphous insulators on GaN and silicon carbide", "design": {"channel": "GaN", "host": "B", "guest": "Pr", "share": 0.1, "nitrogen": 0}, "what": "one cell of amorphous B₀.₉Pr₀.₁O₁.₅", "formula": "Pr5B45O75", "method": "Quenched from the melt with the learned potential PET-MAD, which also gave the vibrations, and relaxed with its cell in r²SCAN (our DFT code). The gap with vibrations is from one snapshot, so its difference from the gap at rest is noisy. A gap is at Γ. It passes over one filled level for every 20 anions, and up to as many empty ones that are spread over fewer than ten atoms. The optical permittivity is from r²SCAN in VASP.", "check_against_measurements": {"summary": "Barriers for holes were compared with 18 photoemission values from three groups, mostly of simple oxides on GaN. A change of insulator within one group's values was 0.63 eV off, against 1.03 eV for predicting no change, but among the metal oxides alone it was hardly better than predicting no change. Barriers for electrons failed the same check (1.6 eV off, no better than no change), and oxynitrides, the interface's own dipole and the other properties are unchecked.", "properties": {"barrier for holes": {"bar": "missed, with an error in a change of 0.63 eV, where 0.5 was allowed and predicting no change gives 1.03", "least_change_taken_as_resolved": "0.65 eV"}}, "failed": {"barrier for electrons": "an error in a change of 1.63 eV, against a bar of 0.50 and 1.60 for predicting no change"}}, "known_limit": "Against 12 measured cases on GaN and SiC, ten of this method's conduction edges were within about 0.8 eV, as often high as low. MgO's was about 3 eV too low, and that of an oxide of Al and Ti 1.5 eV too high. So a change in the barrier for electrons between insulators was no better than predicting none. Where our DFT code holds a lanthanide's 4f shell in the core, it uses pslibrary's PAW files with an added f projector. That projector was set by agreement with VASP, so a repeat in VASP isn't wholly independent.", "caveats": ["The learned potential treated Pr as La. DFT has Pr with its 4f shell in the core, so the edges leave out any 4f levels.", "By our own rule, a cell is partly crystallised if its cations' strongest Bragg peak is over half a perfect crystal's. Glassy ones have 0.15 to 0.4 of it, and some lie between.", "The hybrid's gaps of these glasses can miss those of real films by about 2 eV either way. Silica's is 9.9 eV against a measured 8.9 (Afanas'ev and Stesmans, 2000), and MgO's barriers on GaN are 2.3 eV for holes and 0.1 for electrons, against a measured 1.2 and 2.8 (Supardan and colleagues, 2019)."], "quench_ps": 14.4, "partly_crystallised": false, "density_g_cm3": 2.197, "optical_permittivity_zz": 2.201, "gap_ev": {"r2scan": 5.6, "hse06": 6.678, "dielectric_dependent_pbe0": 9.445, "dielectric_dependent_pbe0_with_vibrations": 9.088}, "cations": {"B": {"anions_around": 2.978, "median_bond_angstrom": 1.368}, "Pr": {"anions_around": 7.0, "median_bond_angstrom": 2.496}}, "largest_force_left_ev_angstrom": 0.043, "structure_from_learned_potential": {"lattice_angstrom": [[12.065, 0.0, 0.0], [0.0, 12.065, 0.0], [0.0, 0.0, 12.065]], "sites_fractional": [["Pr", 0.6526, 0.857, 0.7409], ["O", 0.2109, 0.4989, 0.0401], ["O", 0.1791, 0.0249, 0.9195], ["O", 0.67, 0.0572, 0.4159], ["O", 0.5203, 0.5467, 0.0162], ["O", 0.08, 0.2959, 0.3526], ["O", 0.8252, 0.9247, 0.7778], ["B", 0.613, 0.3252, 0.581], ["O", 0.0567, 0.7699, 0.6408], ["O", 0.9454, 0.8437, 0.4951], ["O", 0.7154, 0.347, 0.3373], ["O", 0.5253, 0.8934, 0.8677], ["O", 0.5799, 0.7339, 0.219], ["O", 0.4809, 0.1831, 0.908], ["B", 0.3339, 0.7978, 0.3684], ["O", 0.581, 0.7765, 0.5518], ["B", 0.0265, 0.3039, 0.4477], ["B", 0.3139, 0.1578, 0.6408], ["Pr", 0.6161, 0.6614, 0.3839], ["B", 0.3995, 0.5994, 0.8242], ["O", 0.002, 0.3496, 0.1058], ["B", 0.6112, 0.3368, 0.0099], ["B", 0.2626, 0.0602, 0.4728], ["B", 0.772, 0.7964, 0.0754], ["B", 0.0148, 0.5037, 0.4549], ["Pr", 0.1791, 0.4071, 0.2385], ["B", 0.1143, 0.562, 0.0454], ["O", 0.2725, 0.8743, 0.3138], ["O", 0.1755, 0.2592, 0.0871], ["B", 0.5723, 0.1523, 0.9621], ["B", 0.3923, 0.9401, 0.1132], ["B", 0.6641, 0.1664, 0.7127], ["O", 0.3307, 0.0083, 0.1822], ["O", 0.746, 0.154, 0.7865], ["B", 0.0258, 0.55, 0.853], ["Pr", 0.2968, 0.199, 0.9203], ["B", 0.7529, 0.0239, 0.4852], ["O", 0.8459, 0.7386, 0.1317], ["O", 0.1946, 0.6726, 0.7399], ["O", 0.271, 0.067, 0.3589], ["B", 0.2931, 0.4837, 0.9577], ["O", 0.6226, 0.4398, 0.5874], ["B", 0.7534, 0.5572, 0.8083], ["O", 0.7238, 0.8937, 0.1035], ["B", 0.5401, 0.8735, 0.5192], ["O", 0.2856, 0.8294, 0.6648], ["B", 0.8599, 0.6213, 0.5599], ["O", 0.4949, 0.9451, 0.5978], ["O", 0.4974, 0.5409, 0.8226], ["O", 0.0055, 0.4035, 0.5046], ["B", 0.2842, 0.8588, 0.5562], ["B", 0.7116, 0.4946, 0.6271], ["O", 0.7596, 0.5665, 0.5544], ["B", 0.98, 0.336, 0.8677], ["B", 0.5063, 0.0529, 0.6362], ["O", 0.7994, 0.7604, 0.3867], ["O", 0.8856, 0.285, 0.832], ["O", 0.9482, 0.5913, 0.497], ["O", 0.6436, 0.2294, 0.0106], ["B", 0.9006, 0.1469, 0.4578], ["O", 0.4284, 0.1285, 0.6447], ["O", 0.5405, 0.9064, 0.4074], ["B", 0.4515, 0.4503, 0.2937], ["B", 0.7731, 0.4334, 0.2898], ["O", 0.3229, 0.7813, 0.4803], ["O", 0.8685, 0.414, 0.2269], ["O", 0.7079, 0.6652, 0.7977], ["O", 0.3412, 0.3869, 0.9446], ["B", 0.6092, 0.9812, 0.3555], ["B", 0.616, 0.3573, 0.3917], ["O", 0.7368, 0.7622, 0.9682], ["O", 0.429, 0.8378, 0.1434], ["O", 0.3539, 0.4091, 0.3134], ["O", 0.0623, 0.5941, 0.9491], ["O", 0.791, 0.5636, 0.9176], ["B", 0.9093, 0.9802, 0.8174], ["O", 0.3888, 0.6838, 0.7478], ["O", 0.5951, 0.3953, 0.9132], ["B", 0.0964, 0.9793, 0.8813], ["O", 0.0099, 0.6204, 0.7632], ["B", 0.2908, 0.9832, 0.2852], ["O", 0.9217, 0.0921, 0.8398], ["O", 0.6131, 0.069, 0.6781], ["B", 0.7478, 0.6714, 0.9097], ["O", 0.6331, 0.2665, 0.673], ["O", 0.6184, 0.9762, 0.244], ["O", 0.7549, 0.4787, 0.7314], ["B", 0.8338, 0.8362, 0.459], ["O", 0.4748, 0.5188, 0.2031], ["B", 0.8532, 0.1302, 0.2444], ["O", 0.5897, 0.3881, 0.1108], ["O", 0.0717, 0.5298, 0.3639], ["B", 0.5348, 0.4911, 0.9169], ["O", 0.8955, 0.118, 0.3478], ["O", 0.9939, 0.4432, 0.8368], ["B", 0.9155, 0.3235, 0.1741], ["O", 0.4161, 0.9807, 0.0107], ["O", 0.7532, 0.5413, 0.3077], ["O", 0.2501, 0.9616, 0.5285], ["O", 0.7616, 0.9127, 0.508], ["O", 0.413, 0.7347, 0.3159], ["O", 0.3168, 0.579, 0.8978], ["O", 0.5438, 0.4414, 0.3666], ["O", 0.8256, 0.0981, 0.5291], ["B", 0.9595, 0.78, 0.5871], ["B", 0.851, 0.1782, 0.8197], ["O", 0.8745, 0.2203, 0.1798], ["B", 0.5302, 0.4858, 0.1112], ["B", 0.5145, 0.9674, 0.9488], ["O", 0.7988, 0.0456, 0.1949], ["B", 0.2901, 0.7292, 0.7164], ["O", 0.5954, 0.2839, 0.4776], ["O", 0.0597, 0.281, 0.9293], ["O", 0.8651, 0.7176, 0.6183], ["B", 0.7147, 0.973, 0.181], ["O", 0.2687, 0.1539, 0.5342], ["O", 0.2644, 0.192, 0.731], ["Pr", 0.9269, 0.6375, 0.2617], ["B", 0.081, 0.2897, 0.0418], ["B", 0.4762, 0.7706, 0.2207], ["O", 0.076, 0.5815, 0.1473], ["O", 0.599, 0.042, 0.9745], ["B", 0.0859, 0.6897, 0.7169], ["O", 0.9747, 0.2162, 0.5018], ["O", 0.012, 0.9239, 0.844]]}, "structure_after_r2scan": {"lattice_angstrom": [[11.694, 0.526, 0.394], [0.526, 12.677, -0.571], [0.394, -0.571, 12.252]], "sites_fractional": [["Pr", 0.695, 0.8882, 0.7524], ["O", 0.2035, 0.5282, 0.0506], ["O", 0.1932, 0.0687, 0.9557], ["O", 0.68, 0.0353, 0.4074], ["O", 0.5238, 0.512, 0.0388], ["O", 0.0311, 0.3168, 0.3119], ["O", 0.8724, 0.9322, 0.7986], ["B", 0.6443, 0.3341, 0.5886], ["O", 0.0616, 0.753, 0.6503], ["O", 0.9613, 0.8163, 0.5026], ["O", 0.6793, 0.351, 0.3357], ["O", 0.5451, 0.8522, 0.8674], ["O", 0.6452, 0.6987, 0.2389], ["O", 0.4466, 0.1566, 0.9453], ["B", 0.3692, 0.7661, 0.3712], ["O", 0.5901, 0.8307, 0.5881], ["B", 0.9706, 0.3266, 0.4071], ["B", 0.3064, 0.1613, 0.658], ["Pr", 0.6155, 0.6867, 0.4367], ["B", 0.4125, 0.6003, 0.8437], ["O", 0.928, 0.3545, 0.0589], ["B", 0.6007, 0.3034, 0.9692], ["B", 0.2876, 0.0183, 0.5004], ["B", 0.806, 0.8351, 0.0849], ["B", 0.9602, 0.5197, 0.4473], ["Pr", 0.137, 0.4326, 0.2277], ["B", 0.0887, 0.5512, 0.0336], ["O", 0.2941, 0.834, 0.3283], ["O", 0.1304, 0.3067, 0.0712], ["B", 0.558, 0.1268, 0.9347], ["B", 0.4532, 0.8924, 0.1328], ["B", 0.6976, 0.1733, 0.6914], ["O", 0.3775, 0.9508, 0.2109], ["O", 0.7932, 0.1342, 0.7354], ["B", 0.0201, 0.5364, 0.8299], ["Pr", 0.2752, 0.2375, 0.9158], ["B", 0.7725, 0.0147, 0.4671], ["O", 0.8696, 0.7732, 0.1407], ["O", 0.2012, 0.6542, 0.741], ["O", 0.3045, 0.0164, 0.388], ["B", 0.2916, 0.5062, 0.9654], ["O", 0.6559, 0.4425, 0.5945], ["B", 0.7459, 0.5922, 0.8288], ["O", 0.78, 0.9436, 0.1097], ["B", 0.553, 0.909, 0.5305], ["O", 0.2987, 0.7911, 0.6666], ["B", 0.8411, 0.6464, 0.5931], ["O", 0.4952, 0.0034, 0.5704], ["O", 0.5175, 0.5456, 0.8507], ["O", 0.9491, 0.4206, 0.4765], ["B", 0.3115, 0.8265, 0.5671], ["B", 0.7125, 0.515, 0.6501], ["O", 0.7343, 0.6058, 0.5983], ["B", 0.9809, 0.3414, 0.8249], ["B", 0.5126, 0.0919, 0.6368], ["O", 0.8015, 0.7515, 0.4082], ["O", 0.9066, 0.2768, 0.7789], ["O", 0.9338, 0.5992, 0.534], ["O", 0.6393, 0.2007, 0.9346], ["B", 0.8754, 0.1596, 0.4085], ["O", 0.4267, 0.1647, 0.6737], ["O", 0.5625, 0.8903, 0.4134], ["B", 0.429, 0.4269, 0.2966], ["B", 0.7301, 0.4374, 0.3048], ["O", 0.3697, 0.7551, 0.4824], ["O", 0.8038, 0.4277, 0.208], ["O", 0.725, 0.7011, 0.8162], ["O", 0.3363, 0.4081, 0.9354], ["B", 0.6206, 0.9601, 0.3541], ["B", 0.5834, 0.3469, 0.4061], ["O", 0.7598, 0.8001, 0.9851], ["O", 0.4978, 0.7902, 0.1433], ["O", 0.3177, 0.4302, 0.2854], ["O", 0.058, 0.5613, 0.929], ["O", 0.7713, 0.5993, 0.9395], ["B", 0.9479, 0.9935, 0.835], ["O", 0.4006, 0.6609, 0.7569], ["O", 0.5954, 0.3786, 0.8955], ["B", 0.1202, 0.0121, 0.9224], ["O", 0.0092, 0.6151, 0.7586], ["B", 0.3245, 0.9344, 0.308], ["O", 0.9563, 0.1021, 0.8303], ["O", 0.6238, 0.0947, 0.6697], ["B", 0.7528, 0.7088, 0.9276], ["O", 0.6801, 0.2752, 0.6683], ["O", 0.6248, 0.9496, 0.2439], ["O", 0.7455, 0.5085, 0.7547], ["B", 0.8488, 0.8267, 0.4697], ["O", 0.5055, 0.4666, 0.2215], ["B", 0.7912, 0.1657, 0.2177], ["O", 0.5694, 0.3335, 0.0786], ["O", 0.9946, 0.5475, 0.3482], ["B", 0.5422, 0.4774, 0.9288], ["O", 0.8565, 0.1394, 0.3007], ["O", 0.9824, 0.4415, 0.7928], ["B", 0.8526, 0.3378, 0.1428], ["O", 0.4834, 0.9448, 0.0459], ["O", 0.722, 0.533, 0.3617], ["O", 0.2761, 0.9279, 0.5537], ["O", 0.7846, 0.9203, 0.5135], ["O", 0.4588, 0.7059, 0.3114], ["O", 0.3228, 0.5955, 0.9183], ["O", 0.477, 0.3891, 0.3895], ["O", 0.8507, 0.0853, 0.4807], ["B", 0.9645, 0.7728, 0.599], ["B", 0.8859, 0.1727, 0.7821], ["O", 0.819, 0.2407, 0.1515], ["B", 0.5316, 0.4373, 0.1135], ["B", 0.5383, 0.9337, 0.943], ["O", 0.7007, 0.1089, 0.193], ["B", 0.2998, 0.702, 0.721], ["O", 0.5986, 0.2921, 0.4977], ["O", 0.0544, 0.3091, 0.9015], ["O", 0.8542, 0.7463, 0.6421], ["B", 0.7028, 0.0016, 0.1811], ["O", 0.2785, 0.1138, 0.5585], ["O", 0.2326, 0.2062, 0.7369], ["Pr", 0.8544, 0.6287, 0.2336], ["B", 0.037, 0.3204, 0.0152], ["B", 0.5372, 0.732, 0.223], ["O", 0.0161, 0.5547, 0.1227], ["O", 0.6019, 0.02, 0.9142], ["B", 0.0894, 0.6759, 0.7184], ["O", 0.9184, 0.2458, 0.4542], ["O", 0.045, 0.9497, 0.8893]]}, "run_times": ["r²SCAN and HSE06 on the channel's crystal in our DFT code (4 atoms): 11 s on 16 vCPUs (Intel Xeon).", "melt, quench and vibrations of the glass with PET-MAD, 6 runs (125 atoms): 2,729 to 3,702 s each on 4 vCPUs (AMD EPYC).", "r²SCAN relaxation of the glass in our DFT code, 6 runs (125 atoms): 337 to 1,354 s each on 16 vCPUs (Intel Xeon).", "levels of the glass in our DFT code, once with HSE06 and twice with dielectric-dependent PBE0, 6 runs (125 atoms): 328 to 942 s each on 16 vCPUs (Intel Xeon).", "melt and quench of the insulator on the channel with PET-MAD, 10 runs (307 atoms): 874 to 2,074 s each on 16 vCPUs (AMD EPYC, Intel Xeon).", "r²SCAN relaxation of the stack in our DFT code, 10 runs (397 atoms): 694 to 1,571 s each on 16 vCPUs (Intel Xeon)."]}